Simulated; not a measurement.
{"formula": "Gd2GeO5", "space_group": "P2_1/c", "property": "dielectric response", "method": {"name": "r²SCAN finite displacements for the vibrations and the Born charges, by forces and Berry phases, and HSE06 perturbation theory for the electronic permittivity, at 0 K, in its magnetic order", "program": "dft", "known_error": "In our tests of this method on magnetic insulators in which HSE06 gave a value, most of them with a U, the electronic permittivity was typically 5% from the measured one (12 crystals, whose mean errors reached 10%), and the static one typically 7% (15, many measured at room temperature, whose mean errors reached 21%)."}, "notes": ["The indices and the reflectance, at normal incidence, hold well below the gap and above the vibrations, and the polarisability is by Clausius and Mossotti's relation. A single permittivity is a mean over directions, and the single index and the reflectance follow from the mean electronic permittivity. The principal indices are listed lowest first, and the birefringence is their spread.", "Tensors have x along a and y in the plane of a and b, and a Born tensor is that of the atom at its site's listed position, with a row for each direction of the field. An element's sites are numbered in the structure's order.", "The listed frequencies are harmonic, at Γ and transverse, with each degenerate set given once. Stability away from Γ wasn't calculated.", "The remaining notes are on the crystal's structure and ground state.", "The gap in r²SCAN is typically 20 to 30% too narrow, by our tests.", "r²SCAN can choose the wrong magnetic order, or give one to a crystal that really has none."], "caution": "Some of these results are doubtful; see the notes after them.", "structure": {"cell": {"a": 9.333, "b": 7.087, "c": 6.841, "beta": 104.98}, "sites": [["Gd", "4e", 0.0256, 0.127, 0.2313], ["Gd", "4e", 0.3671, 0.1356, 0.0446], ["Ge", "4e", 0.3018, 0.5911, 0.0232], ["O", "4e", 0.1099, 0.635, 0.9928], ["O", "4e", 0.1105, 0.1171, 0.9332], ["O", "4e", 0.2848, 0.0816, 0.3275], ["O", "4e", 0.3908, 0.7034, 0.494], ["O", "4e", 0.39, 0.0599, 0.7194]], "relaxed_in": "r²SCAN", "starting_structure": "a calculated one from the Materials Project"}, "values": {"static_permittivity": 14.4, "electronic_permittivity": 3.63, "ionic_permittivity": 10.8, "refractive_index": 1.91, "principal_refractive_indices": [1.887, 1.913, 1.918], "birefringence": 0.031, "reflectance_below_the_gap": 0.097, "electronic_polarisability_Å3_per_formula_unit": 12.2, "static_permittivity_tensor": [[13.7, 0, 0.9], [0, 14.3, 0], [0.9, 0, 15.4]], "electronic_permittivity_tensor": [[3.6, 0, 0.05], [0, 3.68, 0], [0.05, 0, 3.62]], "born_charges_e": [{"site": "Gd1", "mean": 3.81, "tensor": [[3.41, -0.04, 0.09], [0.18, 3.93, 0.32], [0.03, 0.34, 4.1]]}, {"site": "Gd2", "mean": 4.07, "tensor": [[4.36, -0.15, -0.18], [-0.02, 3.87, 0.15], [-0.25, -0.01, 3.97]]}, {"site": "Ge", "mean": 3.32, "tensor": [[3.26, 0.28, 0.2], [0.08, 3.62, 0.05], [0.33, 0.09, 3.09]]}, {"site": "O1", "mean": -2.14, "tensor": [[-2.49, 0.29, -0.11], [0.37, -1.94, 0.07], [0.01, 0.02, -2.0]]}, {"site": "O2", "mean": -2.55, "tensor": [[-2.55, -0.24, -0.23], [-0.3, -2.55, 0.03], [-0.18, 0.03, -2.56]]}, {"site": "O3", "mean": -2.22, "tensor": [[-2.12, -0.11, 0.19], [-0.12, -1.99, 0.33], [0.17, 0.46, -2.55]]}, {"site": "O4", "mean": -2.13, "tensor": [[-2.36, 0.54, 0.07], [0.52, -2.66, -0.06], [-0.04, -0.03, -1.37]]}, {"site": "O5", "mean": -2.16, "tensor": [[-1.52, 0.1, -0.04], [0.08, -2.27, -0.09], [-0.07, -0.23, -2.68]]}], "infrared_active_frequencies_cm-1": [86, 86, 88, 105, 109, 119, 129, 151, 152, 170, 176, 176, 190, 197, 206, 207, 215, 226, 247, 273, 279, 293, 298, 319, 322, 333, 342, 371, 373, 394, 398, 414, 441, 453, 457, 500, 518, 672, 674, 715, 724, 775, 801, 819, 821], "permittivity_that_each_adds": [0.01, 0.47, 0.15, 0.1, 0.04, 0.0, 0.43, 1.06, 0.0, 0.95, 0.83, 0.88, 0.2, 0.01, 0.18, 0.66, 0.11, 0.28, 0.01, 0.03, 0.0, 1.31, 0.02, 0.3, 0.13, 0.84, 0.63, 0.18, 0.0, 0.03, 0.0, 0.17, 0.08, 0.15, 0.05, 0.01, 0.0, 0.01, 0.18, 0.15, 0.0, 0.1, 0.01, 0.05, 0.02], "other_optical_frequencies_cm-1": [62, 71, 82, 94, 95, 100, 111, 112, 119, 135, 138, 166, 169, 175, 177, 188, 202, 212, 221, 232, 244, 245, 255, 274, 283, 308, 332, 334, 347, 357, 373, 390, 394, 400, 414, 437, 452, 458, 495, 538, 670, 682, 723, 752, 776, 789, 834, 844], "highest_polar_longitudinal_frequency_cm-1": 862}, "measured": ["Measured: refractive index 1.941."], "ground_state": {"method": "r²SCAN", "program": "dft", "energy_above_hull_meV_per_atom": 0, "magnetic_order": "antiferromagnetic", "kind_of_order_is_decided_in_this_method": false}, "notes_on_the_results": {"notes": ["Perturbation theory here doesn't take r²SCAN with spin, so the electronic permittivity is HSE06's, on the same structure. The field's k-mesh was a little too coarse. So HSE06's response is corrected by half of the change that PBEsol shows from that mesh to a converged one, since HSE06's electronic permittivity changed by about that share in our tests. Uncorrected, the mean electronic permittivity is 3.60.", "Of the 10.8 that the ions add to the mean permittivity, 1.31 comes from the vibration at 293 cm⁻¹ (kinetic energy 81% O and 15% Ge), 1.06 from that at 151 cm⁻¹ (66% Gd, 18% O and 15% Ge) and 0.95 from that at 170 cm⁻¹ (43% Gd, 40% O and 16% Ge). The lowest vibration that adds 0.1 or more is at 86 cm⁻¹ (88% Gd), and adds 0.47. The polar vibrations' mean frequency, weighted by what each adds and taken over inverse squares, is 182 cm⁻¹.", "The lowest optical vibration's kinetic energy is 47% Gd, 32% O and 22% Ge, and the highest one's 85% O and 15% Ge.", "The structure's symmetry forbids piezoelectricity.", "For comparison, the crystal was relaxed again and calculated wholly in PBEsol. Its volume there is 1.7% smaller. That gives a mean electronic permittivity of 4.32 and a static one of 15.7, with the lowest vibration at 63 cm⁻¹. That relaxation, and any run in PBEsol with phonons or Berry phases, count in this record's times, but not in its values.", "The remaining notes are on the crystal's structure and ground state.", "The magnetic order is undecided, since the lowest states are too close to rank with confidence."]}, "run_times": {"this_property": ["r²SCAN finite-difference Γ-point phonons with their ground state (32 atoms, 24 k-points, spin-polarised): 30 min on 16 vCPUs (AMD EPYC).", "r²SCAN single point with Berry-phase polarisation, 49 runs (32 atoms, 48 k-points, spin-polarised): 2.4 to 8.2 min each on 16 vCPUs, summing to 2.8 h.", "HSE06 single point (32 atoms, 6 k-points, spin-polarised): 2.7 min on 16 vCPUs (AMD EPYC).", "HSE06 DFPT permittivity and Born charges with their ground state (32 atoms, 6 k-points, spin-polarised): 17 min on 32 vCPUs (Intel Xeon).", "PBEsol single point (32 atoms, 24 k-points, spin-polarised): 88 s on 4 vCPUs (AMD EPYC).", "PBEsol single point, 2 runs (32 atoms, 90 k-points, spin-polarised): 68 s to 1.8 min each on 16 vCPUs (AMD EPYC).", "PBEsol single point with band energies, 4 runs (32 atoms, 90 k-points, spin-polarised): from 1.7 min (bands at 21 k-points) to 4.5 min (bands at 76 k-points) on 16 vCPUs, summing to 11 min.", "PBEsol DFPT permittivity and Born charges with their ground state, 2 runs (32 atoms, spin-polarised): 1.8 min (6 k-points) and 4.9 min (24 k-points, 96-point k-mesh for the field's response in a reduced basis) on 16 vCPUs (AMD EPYC).", "PBEsol relaxation (32 atoms, 24 k-points, spin-polarised, 7 steps): 3.0 min on 16 vCPUs (Intel Xeon).", "PBEsol DFPT Γ-point phonons, permittivity and Born charges with their ground state (32 atoms, 24 k-points, 96-point k-mesh for the field's response in a reduced basis, spin-polarised): 97 min on 16 vCPUs (Intel Xeon).", "Together these used 95 vCPU-hours."]}}